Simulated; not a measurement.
{"title": "The residual resistivity of ScSi (CrB type) with a long-range order of 0.75", "composition, at.%": {"Sc": 50.0, "Si": 50.0}, "the perfect crystal": "ScSi (CrB type), Cmcm (63)", "series": ["The residual resistivity of ScSi (CrB type) as it loses its order", "The residual resistivity of silicides with a long-range order of about 0.75"], "method": "The Kubo–Greenwood formula, summed by our own script on the levels and velocities of plane-wave PAW DFT in VASP 6.6.1, in r²SCAN, PBEsol and LDA, all on structures that PBEsol relaxed at 400 eV on 2×2×2 k-points. Each method has one self-consistent run on each cell, on 8 other inequivalent k-points, at 400 eV, with a Gaussian smearing of 0.1 eV and the PBE PAW datasets Si and Sc_sv. The runs have no spin, and no moments were tried. A periodic cell conducts perfectly by itself, so each one's conductivity, as a mean over directions, was summed with an added scattering rate η of 0.1 to 0.5 eV (a Lorentzian's half width), and fitted to 1/(ρ + aη) + cη. The result is the cells' mean ρ, and the extrapolation is our own. The atoms are at rest, so it leaves out phonons, as well as grain boundaries, surfaces, spin–orbit coupling and localisation beyond the cell.", "structures found by": "Three supercells of different shapes each had 96 Sc and 96 Si sites. In each, 12 random atoms of each element swapped places. The long-range order is 1 less the shares of each element's sites that hold the other, so that 0 is random. Each cell was shaken and relaxed on the learned potential PET-MAD, and PBEsol then relaxed its atoms and its cell. The disorder is frozen in, and wasn't annealed. We didn't calculate whether the crystal would hold so much, or would hold it in this form, so a real film may instead have other defects, clusters or a second phase.", "our tests": "We compared about 680 of our results with about 3 defects for each 100 sites, in PBEsol, with the dilute limit by another method and program, which they needn't match exactly. In hosts with ample carriers, about 530 defects with no spin gave a median of 0.99 times that limit, with four fifths between 0.78 and 1.22 times, and all between 0.3 and 2.5. Another 70 weak scatterers, whose limit is under 5 µΩ·cm, gave 0.8 to 2.3 times, and 34 that were run with spin 0.2 to 1.9. In semimetals and other hosts with few carriers, 46 gave 0.1 to 3.3 times. That leaves out the cases that we call unresolved and ten whose guests lay in another place, and no larger amount was compared. The functionals share these errors, so their spread is no bound on them.", "lab check": "This method narrowly passed its lab check on crystals. r²SCAN (or PBEsol, for three with moments) was off by a factor of 1.32 on average, where our limit for passing is 1.35, against the measured residual resistivities of 21 crystals with 2 to 26% of vacancies or solutes. It gave 0.6 to 1.3 times the measured value, but 3.5 times for one nitride whose perfect crystal is unstable. It put in the right order all ten pairs that differ only in amount, and whose measured values differ by over 20%. None had interstitials or exchanged atoms, and none was of NiAl, TiN, Ru, Mo, Rh or Ir.", "doubts": ["Some of these results are doubtful; see the notes after them."], "results": {"r²SCAN": {"the residual resistivity, in µΩ·cm": 202, "the same from each cell alone, µΩ·cm": [204, 208, 196], "the same from η of 0.2 to 0.6 eV, µΩ·cm": 203, "the same for the perfect crystal, which should give zero, µΩ·cm": 1.4, "states at the Fermi level, per eV and atom": 0.58, "the perfect crystal's states there": 0.49, "energy over the perfect crystal, eV per atom": 0.301}, "PBEsol": {"the residual resistivity, in µΩ·cm": 193, "the same from each cell alone, µΩ·cm": [193, 197, 188], "the same from η of 0.2 to 0.6 eV, µΩ·cm": 193, "the same for the perfect crystal, which should give zero, µΩ·cm": 1.9, "states at the Fermi level, per eV and atom": 0.65, "the perfect crystal's states there": 0.54, "energy over the perfect crystal, eV per atom": 0.284}, "LDA": {"the residual resistivity, in µΩ·cm": 194, "the same from each cell alone, µΩ·cm": [194, 199, 190], "the same from η of 0.2 to 0.6 eV, µΩ·cm": 195, "the same for the perfect crystal, which should give zero, µΩ·cm": 2.1, "states at the Fermi level, per eV and atom": 0.67, "the perfect crystal's states there": 0.55, "energy over the perfect crystal, eV per atom": 0.287}}, "the methods' range, as % of their mean": 5, "each element's rough share of the states at the Fermi level within the atoms' spheres, in r²SCAN, %": {"Sc": 88, "Si": 12}, "the relaxed cells, in PBEsol": {"density, g/cm³": 3.33, "the perfect crystal's density, g/cm³": 3.43, "swelling over the perfect crystal with as many sites, % by volume (unsure by 0.5 points or more)": 3.0, "the largest principal strain of any cell against the perfect crystal, at equal volumes, % (unsure by up to 2 points)": 5.2, "rms move of the atoms from their sites, Å": 0.6, "shortest and typical distance from an atom of the first element to the nearest of the second, Å": {"Sc–Sc": [2.76, 3.15], "Sc–Si": [2.46, 2.69], "Si–Si": [2.26, 2.41]}}, "the first cell": {"vectors, Å": [[-13.897, 4.872, -0.002], [-4.075, -10.037, -11.159], [-4.004, -9.842, 10.96]], "atoms, Å": [["Si", -13.92, -3.44, -7.59], ["Si", -15.84, -14.16, 2.64], ["Si", -15.86, -15.71, 0.7], ["Si", -13.96, -9.08, -1.0], ["Si", -13.94, -10.63, -2.85], ["Si", -13.91, -10.62, 0.86], ["Si", -13.63, -9.01, 6.39], ["Si", -13.62, -10.62, 4.34], ["Si", -11.85, -6.05, -6.57], ["Si", -11.65, -4.27, -0.91], ["Si", -11.94, -5.73, -2.96], ["Si", -11.83, -3.8, 3.09], ["Si", -11.99, -5.85, 1.14], ["Si", -12.48, -5.79, 4.17], ["Si", -15.94, -14.07, -1.07], ["Si", -11.95, -5.48, 8.17], ["Si", -9.84, -0.61, -2.62], ["Si", -9.87, 0.65, 2.55], ["Si", -9.78, -1.21, 0.72], ["Si", -13.93, -9.26, -4.83], ["Si", -11.9, -14.08, 2.59], ["Si", -12.03, -15.57, 0.75], ["Si", -9.99, -9.27, -4.88], ["Si", -10.06, -10.9, -6.76], ["Si", -9.95, -9.21, -1.12], ["Si", -10.05, -10.79, -2.98], ["Si", -9.9, -6.96, 1.9], ["Si", -9.96, -9.37, 2.55], ["Si", -9.69, -10.82, 0.65], ["Si", -9.98, -6.0, 6.94], ["Si", -10.1, -9.08, 6.05], ["Si", -10.02, -10.87, 4.48], ["Si", -5.65, 0.89, -1.01], ["Si", -9.8, -10.41, 8.03], ["Si", -8.01, -4.28, -4.7], ["Si", -7.95, -5.88, -6.57], ["Si", -8.05, -5.83, -2.9], ["Si", -7.64, -3.94, 2.85], ["Si", -7.95, -5.7, 0.87], ["Si", -9.09, -3.71, 5.99], ["Si", -7.82, -6.26, 5.58], ["Si", -11.91, -13.97, -1.07], ["Si", -11.73, -15.36, -3.2], ["Si", -9.95, -9.12, -8.57], ["Si", -7.98, -11.66, -2.21], ["Si", -7.75, -13.94, -0.94], ["Si", -7.81, -15.63, -2.77], ["Si", -7.93, -14.21, 2.71], ["Si", -7.78, -15.74, 0.82], ["Si", -3.9, -4.2, -4.7], ["Si", -3.86, -5.97, -6.39], ["Si", -6.17, -9.15, -4.79], ["Si", -5.92, -10.8, -6.51], ["Si", -6.13, -8.95, -1.14], ["Si", -5.93, -10.66, -2.88], ["Si", -6.07, -9.34, 2.58], ["Si", -6.07, -9.27, 6.46], ["Si", -6.01, -10.78, 4.54], ["Si", -9.89, -16.2, -0.06], ["Si", -6.28, -7.24, 9.17], ["Si", -4.44, -2.13, -1.38], ["Si", -4.1, -7.96, -1.76], ["Si", -4.09, -4.42, -0.88], ["Si", -3.93, -5.67, -2.87], ["Si", -6.91, -11.72, -8.44], ["Si", -7.99, -14.19, -4.85], ["Si", -4.01, -5.73, 4.37], ["Si", -5.99, -9.24, -8.52], ["Si", -1.84, -0.66, 0.68], ["Si", -18.05, -7.06, -0.2], ["Si", -17.86, -9.35, -1.05], ["Si", -17.89, -10.8, -2.96], ["Si", -17.78, -9.44, 2.79], ["Si", -17.84, -10.91, 0.81], ["Si", -17.26, -8.77, 5.47], ["Si", -17.87, -11.1, 4.62], ["Si", -3.88, -8.85, -3.94], ["Si", -16.07, -2.55, -3.08], ["Si", -15.96, -5.93, -6.53], ["Si", -15.86, -4.29, -0.95], ["Si", -15.83, -5.49, -3.09], ["Si", -16.01, -4.34, 2.6], ["Si", -16.05, -5.99, 0.72], ["Si", -15.07, -8.64, 4.37], ["Si", -15.95, -4.14, 6.35], ["Si", -16.04, -5.8, 4.56], ["Si", -19.88, -14.17, -1.13], ["Si", -15.86, -5.74, 8.19], ["Si", -13.92, 0.55, -1.28], ["Si", -13.97, 0.76, 2.64], ["Si", -13.93, -0.85, 0.7], ["Si", -17.9, -9.21, -4.77], ["Si", -13.79, -0.79, 4.54], ["Si", -11.99, 1.74, 1.76], ["Si", -16.0, -4.37, -8.38], ["Si", -15.79, -5.96, -10.28], ["Sc", -7.75, 1.46, 0.78], ["Sc", -13.78, -6.39, -0.94], ["Sc", -13.96, -13.37, -2.71], ["Sc", -14.31, -6.71, 2.58], ["Sc", -13.94, -13.45, 0.76], ["Sc", -15.83, -11.39, 2.71], ["Sc", -13.98, -6.31, 6.33], ["Sc", -9.82, -3.59, -6.59], ["Sc", -11.55, -1.09, -4.82], ["Sc", -11.98, -8.75, -6.75], ["Sc", -12.54, -3.82, -5.34], ["Sc", -11.91, -1.57, -1.08], ["Sc", -11.95, -8.55, -2.89], ["Sc", -12.01, -1.21, 2.4], ["Sc", -11.87, -8.61, 0.69], ["Sc", -15.88, -11.24, -4.7], ["Sc", -11.92, -8.43, 4.22], ["Sc", -11.65, -4.1, 5.91], ["Sc", -15.88, -11.32, -1.07], ["Sc", -11.73, -8.28, 8.17], ["Sc", -13.73, -6.16, 9.98], ["Sc", -10.27, -3.49, -3.34], ["Sc", -10.69, 1.0, -0.36], ["Sc", -13.91, -6.49, -8.38], ["Sc", -9.97, -3.82, 1.33], ["Sc", -13.93, -6.49, -4.74], ["Sc", -9.7, -5.45, 4.05], ["Sc", -9.71, -2.05, 4.04], ["Sc", -11.84, -11.36, 2.48], ["Sc", -7.71, -8.33, -10.47], ["Sc", -9.95, -6.47, -4.75], ["Sc", -6.58, -3.83, 5.45], ["Sc", -10.02, -6.53, -1.02], ["Sc", -9.76, -13.58, -2.71], ["Sc", -9.85, -13.55, 0.77], ["Sc", -9.95, -13.59, 4.48], ["Sc", -13.88, -16.17, -1.25], ["Sc", -6.01, -3.62, -2.97], ["Sc", -11.94, -11.27, 6.44], ["Sc", -8.0, -8.72, -6.75], ["Sc", -7.61, -1.12, -1.03], ["Sc", -8.08, -8.66, -2.95], ["Sc", -8.64, -3.88, -1.12], ["Sc", -7.56, -1.31, 2.21], ["Sc", -7.97, -8.51, 0.77], ["Sc", -12.01, -11.28, -4.65], ["Sc", -8.01, -8.7, 4.4], ["Sc", -12.0, -11.27, -1.02], ["Sc", -8.32, -8.02, 7.65], ["Sc", -9.91, -6.45, -8.41], ["Sc", -6.24, -3.55, 0.48], ["Sc", -4.76, -0.93, 1.0], ["Sc", -3.88, -8.45, 8.27], ["Sc", -8.02, -11.44, 2.79], ["Sc", -8.04, -18.48, 0.65], ["Sc", -8.02, -11.28, 6.29], ["Sc", -4.21, -8.68, -6.69], ["Sc", -6.0, -6.45, -4.67], ["Sc", -5.99, -13.57, -6.66], ["Sc", -6.12, -6.27, -1.11], ["Sc", -5.9, -13.41, -2.87], ["Sc", -6.49, -6.41, 3.23], ["Sc", -5.83, -13.77, 0.97], ["Sc", -6.74, -11.19, 0.03], ["Sc", -5.5, -6.5, 6.61], ["Sc", -5.94, -13.6, 4.48], ["Sc", -2.23, -3.27, -2.57], ["Sc", -6.68, -10.03, 9.17], ["Sc", -4.13, -8.89, 0.76], ["Sc", -4.9, -3.26, 3.17], ["Sc", -4.3, -5.72, 1.46], ["Sc", -8.06, -11.45, -4.91], ["Sc", -4.1, -8.55, 4.44], ["Sc", -9.95, -16.29, 2.64], ["Sc", -2.09, -3.43, 0.76], ["Sc", -13.88, -3.52, 8.16], ["Sc", -17.95, -6.61, 2.73], ["Sc", -17.89, -13.62, 0.72], ["Sc", -17.98, -6.34, 6.46], ["Sc", -15.54, -3.43, -5.44], ["Sc", -15.91, -8.68, -6.64], ["Sc", -16.03, -1.47, -0.75], ["Sc", -15.93, -8.49, -2.86], ["Sc", -15.68, -1.51, 2.72], ["Sc", -15.99, -8.71, 0.81], ["Sc", -15.85, -1.34, 6.37], ["Sc", -19.76, -11.43, -1.07], ["Sc", -15.96, -8.46, 7.85], ["Sc", -13.6, 3.29, -0.81], ["Sc", -13.75, -3.67, -2.53], ["Sc", -14.49, -0.64, -3.78], ["Sc", -17.91, -6.51, -8.45], ["Sc", -13.8, -3.67, 0.92], ["Sc", -17.88, -6.49, -4.76], ["Sc", -14.16, -3.59, 4.41], ["Sc", -19.86, -11.51, 2.66]]}, "notes_on_the_results": {"doubts": ["In the relaxation up to 19% of a cell's atoms on sites moved by over 0.6 Å, so the lattice has partly rebuilt itself, and the name says only how it began.", "A cell changed its shape by 5%, which a film's surroundings might not allow.", "A relaxation stopped early, with forces of up to 0.20 eV/Å and pressures of up to 0.1 GPa."]}, "run_times": ["relaxations with the learned potential PET-MAD, and not DFT, 4 runs (192 atoms): 23 to 91 s each on 4 vCPUs (Intel Xeon).", "PBEsol relaxation, in VASP, 10 runs (192 atoms): 1,430 to 11,638 s each on 32 vCPUs (AMD EPYC, Intel Xeon).", "r²SCAN single point with optical matrix elements, in VASP, 6 runs (192 atoms): 2,314 to 7,698 s each on 32 vCPUs (AMD EPYC, Intel Xeon).", "PBEsol single point with optical matrix elements, in VASP, 6 runs (192 atoms): 1,415 to 4,127 s each on 32 vCPUs (AMD EPYC, Intel Xeon).", "LDA single point with optical matrix elements, in VASP, 6 runs (192 atoms): 1,398 to 4,388 s each on 32 vCPUs (AMD EPYC, Intel Xeon)."]}